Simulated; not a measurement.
{"formula": "SrN", "space_group": "C2/m", "property": "band gap", "method": {"name": "HSE06, without phonons or spin–orbit coupling", "program": "dft", "known_error": "We have no test on such magnets, and in our tests on 44 magnetic insulators of 3d metals HSE06 missed the measured gap by 0.7 eV on average."}, "notes": ["Whether the gap is direct is judged in the zone of the magnetic cell, which is twice as large as the crystal's primitive cell and folds its bands.", "The remaining notes are on the crystal's structure and ground state.", "r²SCAN can choose the wrong magnetic order, or give one to a crystal that really has none."], "structure": {"cell": {"a": 13.495, "b": 3.79, "c": 6.704, "beta": 94.39}, "sites": [["Sr", "4i", 0.144, 0, 0.4114], ["Sr", "4i", 0.3459, 0, 0.1121], ["N", "4i", 0.2545, 0, 0.7515], ["N", "4i", 0.4781, 0, 0.4156]], "relaxed_in": "r²SCAN", "starting_structure": "a measured one from the Crystallography Open Database"}, "values": {"band_gap_eV": 0.97, "gap_type": "indirect", "least_direct_gap_eV": 1.13, "sizes_of_the_largest_moments_within_atomic_spheres_μB": {"N": 0.26}}, "ground_state": {"method": "r²SCAN", "program": "dft", "energy_above_hull_meV_per_atom": 0, "band_gap_eV": 0.57, "magnetic_order": "antiferromagnetic"}, "run_times": {"this_property": ["HSE06 single point with band energies (16 atoms, 3×3×3 k-mesh, bands at 7 k-points, spin-polarised): 3.1 min on 16 vCPUs (AMD EPYC)."]}}